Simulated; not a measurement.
{"formula": "WMo2Mn5B2", "space_group": "P4/mbm", "property": "plasma frequency and Fermi velocity", "method": {"name": "r²SCAN", "program": "The DFT code and BoltzTraP2 26.3.1", "known_error": "In our tests on 28 metals, its plasma frequencies missed the measured ones by 13% in the median and were mostly too high, most of all in the magnets Fe and FeSn, at 1.7 and 2.6 times the measured."}, "notes": ["BoltzTraP2 interpolated the bands from 899 irreducible k-points. The sums over the Fermi surface are at 300 K, without spin–orbit coupling. The plasma frequency is Drude's, unscreened. All electrons are taken to have one mean free path λ, which isn't calculated. Correlations that make electrons heavier are left out.", "These are the figures of the magnetic order that is given, and can change much with that order.", "The remaining notes are on the crystal's structure and ground state.", "r²SCAN can give a metal moments that are too large, or that the real one lacks, and can choose the wrong order."], "caution": "The crystal's structure or ground state is in some doubt; see the notes after the results.", "values": {"plasma_frequency_eV": 2.58, "rms_fermi_velocity_1e5_m_per_s": 2.19, "resistivity_times_mean_free_path_1e-16_ohm_m2": 17.5, "lowest_plasma_frequency_eV": 1.97, "highest_plasma_frequency_eV": 3.49, "resistivity_times_mean_free_path_along_best_axis_1e-16_ohm_m2": 10.1, "resistivity_times_mean_free_path_along_worst_axis_1e-16_ohm_m2": 27.4, "spin_polarisation_of_current_percent": 18}, "structure": {"cell": {"a": 8.586, "c": 3.16}, "sites": [["W", "2a", 0, 0, 0], ["Mo", "4g", 0.1722, 0.6722, 0], ["Mn", "2c", 0, 0.5, 0.5], ["Mn", "8j", 0.0695, 0.2166, 0.5], ["B", "4g", 0.3833, 0.8833, 0]], "relaxed_in": "r²SCAN", "starting_structure": "a calculated one from the Alexandria database"}, "ground_state": {"method": "r²SCAN", "program": "dft", "energy_above_hull_meV_per_atom": 197, "magnetic_order": "ferrimagnetic"}, "notes_on_the_results": {"notes": ["The plasma frequency is 1.97 eV in the ab plane and 3.49 along c, with a root mean square of 2.58.", "The resistivity times λ is 27.4 × 10⁻¹⁶ Ω m² in the ab plane and 10.1 along c, with a harmonic mean of 17.5.", "The mean plasma frequency is 1.98 eV for the majority spin and 1.65 eV for the minority spin, which add in squares. In these sums the two spins have 0.33 and 0.29 states per eV and atom, with root-mean-square velocities of 2.31 and 2.04 × 10⁵ m/s. With one relaxation time, the current's spin polarisation is 18%, in favour of the majority spin.", "The remaining notes are on the crystal's structure and ground state.", "In its magnetic order, a distortion shifts atoms by up to 0.03 Å, which is averaged out in the structure that is given."]}, "run_times": {"this_property": ["r²SCAN single point with band energies, 9 runs (20 atoms, 352 k-points, spin-polarised): from 45 s (bands at 136 k-points) to 2.8 min (bands at 320 k-points) on 16 vCPUs (Intel Xeon), summing to 15 min.", "BoltzTraP2, band interpolation and Boltzmann transport, 4 runs (20 atoms, 26 bands): from 6 s (55 irreducible k-points) to 10 s (899 irreducible k-points) on 4 vCPUs (AMD EPYC), summing to 29 s.", "Together these used 3.9 vCPU-hours."]}}